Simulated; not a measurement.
{"formula": "Sc4MnRu3", "space_group": "I4/mmm", "property": "altermagnetism and spin splitting", "method": {"name": "r²SCAN", "program": "dft", "known_error": "Its classing of a given order agreed with a second analysis for all 137 antiferromagnets in our tests, so it is as sure as the calculated order and structure."}, "notes": ["In the calculated order, spins are opposed in half of the Mn–Mn pairs at 4.56 Å and in all at 6.45 Å. The real crystal's pattern can be another.", "The remaining notes are on the crystal's structure and ground state.", "r²SCAN can give a metal moments that are too large, or that the real one lacks, and can choose the wrong order."], "values": {"is_altermagnet": false, "largest_spin_moment_within_a_sphere_μB": 3.9}, "structure": {"cell": {"a": 4.56, "c": 12.983}, "sites": [["Sc", "8g", 0, 0.5, 0.1307], ["Mn", "2a", 0, 0, 0], ["Ru", "2b", 0, 0, 0.5], ["Ru", "4e", 0, 0, 0.2464]], "relaxed_in": "r²SCAN", "starting_structure": "a calculated one from the Alexandria database"}, "ground_state": {"method": "r²SCAN", "program": "dft", "energy_above_hull_meV_per_atom": 0, "magnetic_order": "antiferromagnetic"}, "notes_on_the_results": {"notes": ["It isn't an altermagnet, since a translation takes one spin's atoms to the other's, which makes the two spins' bands the same at every k-point. None of the orders that were searched is one."]}}